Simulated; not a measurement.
{"formula": "Hf2Cu2Be15", "space_group": "R-3m", "property": "Bader charges", "method": {"name": "r²SCAN, with Bader's analysis of the density", "program": "our DFT code", "known_error": "In our tests on over 100 crystals, our DFT code's and VASP's mean charges of an element differed by 0.01 e in the median, and by about 0.3 e at most, in perchlorates, where our DFT code's match a calculation with all the electrons."}, "notes": ["A Bader charge is not an oxidation state: in a salt it's usually smaller, and in an alloy it also counts how the atoms share the space.", "Our own script averages the atoms' charges, and gives any maximum of the density on a bond between two like atoms of a non-metal or metalloid to those atoms.", "Electrons between the atoms, as in an electride, count as an atom's unless the density has a maximum there.", "The values leave out spin–orbit coupling."], "caution": "Some of these results are doubtful; see the notes after them.", "structure": {"cell": {"a": 7.566, "c": 11.067}, "sites": [["Hf", "6c", 0, 0, 0.3439], ["Cu", "6c", 0, 0, 0.1049], ["Be", "9d", 0.5, 0, 0.5], ["Be", "18f", 0.2884, 0, 0], ["Be", "18h", 0.1653, 0.8347, 0.4907]], "relaxed_in": "r²SCAN", "starting_structure": "a calculated one from the Open Quantum Materials Database"}, "values": {"mean_charges_e": {"Hf": 1.43, "Cu": -2.14, "Be": null}, "mean_basin_volumes_Å3": {"Hf": 14.1, "Cu": 18.3, "Be": 6.2}, "electrons_outside_the_atoms_per_formula_unit": null}, "ground_state": {"method": "r²SCAN", "program": "our DFT code", "energy_above_hull_meV_per_atom": 3, "magnetic_order": "none"}, "notes_on_the_results": {"notes": ["The density has maxima away from the nuclei, whose 6.43 electrons per formula unit belong to no atom.", "Some are so faint that a small change of the density could remove them. Be has +0.52 e with them and about +0.10 without, so its charge is not settled.", "The basins leave out 14% of the cell, where the density is under 0.001 electrons per bohr³ or belongs to no atom."]}, "run_times": {"this_property": ["Our DFT code, r²SCAN single point with Bader charges (19 atoms, 9×9×9 k-mesh): 65 s on 16 vCPUs (AMD EPYC)."]}}